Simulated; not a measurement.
{"formula": "C12H18N2O3S", "space_group": "P-1", "property": "relaxed structure and formation energy", "method": {"name": "r²SCAN+rVV10", "program": "dft", "known_error": "On molecular and organic crystals with hydrogen in our tests, none with a Hubbard U, it put 14 formation energies 0.1 eV per atom below their measured enthalpies, and made volumes 5% too small, on average. Its competing phases and elements may have used any of our builds. Put on one zero, their energies agreed within 0.13 meV per atom in nine of ten, but about one magnetic run in fifty ended in another state."}, "notes": ["The hull is built from a list of measured and predicted phases of these elements, in the same method. Most of those were relaxed by a learned potential and then loosely by DFT, which in a few left the potential's cell as it was.", "The formation energy leaves out zero-point energy, which matters with so much hydrogen, and in our tests those of compounds rich in N–H bonds lay 0.06 to 0.19 eV per atom below their measured enthalpies.", "The cohesive energy is relative to free atoms, and not to free molecules.", "An organic compound can lie far above the hull and still keep, since its bonds change only over high barriers.", "The groups are judged by their atoms' distances, and leave out bonds to metals.", "A label such as C1 counts that element's sites, in the structure's order.", "The formation energy is relative to graphite, H₂ molecules, O₂ molecules, N₂ molecules and orthorhombic S₈.", "Our list of phases has no other structure of this formula, so none was compared.", "In a crystal of molecules, the gap in r²SCAN+rVV10 was typically 35 to 45% narrower than by G₀W₀ in our tests."], "structure": {"cell": {"a": 5.099, "b": 8.698, "c": 15.019, "alpha": 82.38, "beta": 78.92, "gamma": 76.71}, "sites": [["C", "2i", -0.0105, 0.3716, 0.1708], ["C", "2i", 0.0085, 0.6475, 0.1554], ["C", "2i", 0.0988, 0.4928, 0.1911], ["C", "2i", 0.1927, 0.3165, 0.8998], ["C", "2i", 0.2076, 0.5961, 0.8857], ["C", "2i", 0.2808, 0.4443, 0.59], ["C", "2i", 0.296, 0.4409, 0.9203], ["C", "2i", 0.2954, 0.1497, 0.9369], ["C", "2i", 0.3991, 0.1693, 0.5425], ["C", "2i", 0.3362, 0.8532, 0.4209], ["C", "2i", 0.3888, 0.7738, 0.3329], ["C", "2i", 0.4995, 0.4037, 0.6489], ["H", "2i", 0.0925, 0.7428, 0.1711], ["H", "2i", 0.1665, 0.7425, 0.6427], ["H", "2i", 0.1009, 0.3673, 0.5015], ["H", "2i", 0.2383, 0.0643, 0.9011], ["H", "2i", 0.2507, 0.4653, 0.2354], ["H", "2i", 0.3375, 0.8332, 0.7008], ["H", "2i", 0.1896, 0.8009, 0.4717], ["H", "2i", 0.292, 0.6916, 0.9008], ["H", "2i", 0.2697, 0.0915, 0.5828], ["H", "2i", 0.2012, 0.7942, 0.3042], ["H", "2i", 0.2114, 0.1315, 1.0093], ["H", "2i", 0.2499, 0.9795, 0.4091], ["H", "2i", 0.4137, 0.4601, 0.7119], ["H", "2i", 0.3372, 0.5361, 0.3863], ["H", "2i", 0.4515, 0.414, 0.9635], ["H", "2i", 0.4648, 0.1729, 0.7179], ["H", "2i", 0.5178, 0.1234, 0.9308], ["H", "2i", 0.4385, 0.1398, 0.472], ["O", "2i", 0.057, 0.0647, 0.1685], ["O", "2i", 0.136, 0.5818, 0.5835], ["O", "2i", 0.3314, 0.1693, 0.2578], ["N", "2i", 0.1542, 0.8321, 0.6832], ["N", "2i", 0.2462, 0.3332, 0.5431], ["S", "2i", 0.0769, 0.1794, 0.2264]], "relaxed_in": "r²SCAN+rVV10", "before_relaxation": {"source": "a measured one from the Crystallography Open Database", "space_group": "P-1", "cell": {"a": 5.21, "b": 8.449, "c": 16.104, "alpha": 82.89, "beta": 82.8, "gamma": 81.77}, "sites": [["C", "2i", 0.0056, 0.3814, 0.1724], ["C", "2i", 0.0095, 0.6651, 0.1495], ["C", "2i", 0.1026, 0.5156, 0.1871], ["C", "2i", 0.1741, 0.3167, 0.9032], ["C", "2i", 0.1805, 0.6027, 0.8818], ["C", "2i", 0.2644, 0.4518, 0.5896], ["C", "2i", 0.268, 0.4514, 0.9187], ["C", "2i", 0.2793, 0.1517, 0.9426], ["C", "2i", 0.3812, 0.179, 0.5439], ["C", "2i", 0.3906, 0.843, 0.4073], ["C", "2i", 0.4426, 0.7627, 0.3306], ["C", "2i", 0.4598, 0.4155, 0.6526], ["H", "2i", 0.0762, 0.7554, 0.1611], ["H", "2i", 0.115, 0.76, 0.6601], ["H", "2i", 0.15, 0.363, 0.5079], ["H", "2i", 0.154, 0.0787, 0.9427], ["H", "2i", 0.2325, 0.5064, 0.2227], ["H", "2i", 0.244, 0.842, 0.7078], ["H", "2i", 0.245, 0.8012, 0.4425], ["H", "2i", 0.2474, 0.6927, 0.8938], ["H", "2i", 0.2618, 0.1036, 0.5689], ["H", "2i", 0.2837, 0.7751, 0.3036], ["H", "2i", 0.3111, 0.1585, 0.9994], ["H", "2i", 0.3405, 0.9571, 0.3924], ["H", "2i", 0.381, 0.455, 0.7051], ["H", "2i", 0.3924, 0.527, 0.3677], ["H", "2i", 0.3953, 0.4411, 0.9553], ["H", "2i", 0.4281, 0.1856, 0.7078], ["H", "2i", 0.4394, 0.1134, 0.9107], ["H", "2i", 0.4399, 0.1544, 0.4868], ["O", "2i", 0.0896, 0.0718, 0.1744], ["O", "2i", 0.1298, 0.5864, 0.582], ["O", "2i", 0.3393, 0.203, 0.2603], ["N", "2i", 0.1113, 0.8322, 0.6929], ["N", "2i", 0.2432, 0.3412, 0.5414], ["S", "2i", 0.1011, 0.1929, 0.2274]]}}, "values": {"formation_energy_eV_per_atom": -0.269, "energy_above_hull_meV_per_atom": 148, "cohesive_energy_eV_per_atom": 4.6, "band_gap_eV": 4.2, "gap_is_direct": false, "least_direct_gap_eV": 4.24, "density_g_per_cm3": 1.42, "volume_Å3_per_atom": 8.8, "magnetic_order": "none", "covalent_groups_of_non_metals_per_formula_unit": {"C7H9NO2S": 1, "C5H9NO": 1}, "dimensions_of_bonding": 0, "is_polar": false, "nearest_neighbours_Å": {"H–N": 1.02, "C–H": 1.08, "C–O": 1.25, "C–C": 1.39, "O–S": 1.44}, "neighbours": {"C1": "2 C at 1.39 Å (121° apart) and 1 S at 1.77 Å", "C2, C3, C5 and C7": "1 H at 1.08 to 1.09 Å and 2 C at 1.39 to 1.40 Å (C–C–C 119 to 122°)", "C4": "3 C (2 at 1.40 and 1 at 1.50 Å)", "C6": "1 O at 1.25 Å, 1 N at 1.33 Å (O–C–N 120°) and 1 C at 1.51 Å", "C8": "3 H at 1.09 Å and 1 C at 1.50 Å", "C9": "2 H at 1.09 and 1.10 Å (107° apart), 1 N at 1.46 Å and 1 C at 1.52 Å (N–C–C 112°)", "C10, C11 and C12": "2 H at 1.09 to 1.10 Å (106 to 108° apart) and 2 C at 1.51 to 1.53 Å (C–C–C 110 to 114°)", "H1, H4, H5, H7, H8, H9, H10, H11, H12, H13, H14, H15, H16, H17 and H18": "1 C at 1.08 to 1.10 Å", "H2, H3 and H6": "1 N at 1.02 to 1.03 Å, facing 1 O at 1.80 to 1.90 Å (N–H···O 171 to 176°)", "O1 and O3": "1 S at 1.44 Å", "O2": "1 C at 1.25 Å", "N1": "2 H at 1.02 and 1.03 Å (113° apart) and 1 S at 1.63 Å", "N2": "1 H at 1.03 Å and 2 C at 1.33 and 1.46 Å (C–N–C 127°)", "S": "2 O at 1.44 Å (120° apart), 1 N at 1.63 Å and 1 C at 1.77 Å"}, "lowest_mixture_of_other_formulas": [{"formula": "(NH4)2S", "space_group": "Fm-3m", "share_of_atoms": 0.306, "formation_energy_eV_per_atom": -0.377, "structure_is_from": "OQMD"}, {"formula": "C", "share_of_atoms": 0.306}, {"formula": "H2O", "space_group": "R-3", "share_of_atoms": 0.25, "formation_energy_eV_per_atom": -1.067, "structure_is_from": "the Materials Project"}, {"formula": "CH4", "space_group": "I-43m", "share_of_atoms": 0.139, "formation_energy_eV_per_atom": -0.258, "structure_is_from": "the Materials Project"}], "energy_above_that_mixture_meV_per_atom": 148}, "measured": ["The calculation began from the structure of COD 1542822 (Bolla et al., IUCrJ, 2015, doi:10.1107/S2052252515004960)."], "notes_on_the_results": {"notes": ["DFT reaches this structure both by itself and after a learned potential has taken the relaxation's first steps. No distortion of lower symmetry was looked for, except any that an order of spins or orbitals brings, so the crystal may be unstable against one.", "Its volume ends 8% smaller and its cell's c ends 7% shorter than in the measured structure from which it began. The calculation leaves out thermal and zero-point expansion.", "The strongest bonds, judged by their lengths, form separate C₇H₉O₂NS and C₅H₉ON groups, and the shortest contact between those is H–O at 1.80 Å. Between atoms other than H it is O–N at 2.83 Å.", "No moments survive from a start with parallel spins.", "The band gap is indirect, from the zone-boundary point k = (0.5, 0, 0) to the zone-boundary point k = (0.5, 0.5, 0). The least direct gap lies at the zone-boundary point k = (0.5, 0, 0). Here k is in the reciprocal axes of the conventional cell."]}, "run_times": {"relaxation_and_ground_state": ["The learned potential PET-MAD, first guess at the structure, which DFT may not use (72 atoms): 45 s on 4 vCPUs (Intel Xeon).", "r²SCAN+rVV10 single point, 2 runs (72 atoms, 18 k-points, spin-polarised): 20 to 21 s each on 16 vCPUs (Intel Xeon).", "r²SCAN+rVV10 relaxation, 5 runs (72 atoms): from 11 s (16 k-points, 2 steps) to 95 s (18 k-points, 18 steps) on 16 vCPUs (Intel Xeon), summing to 3.3 min.", "r²SCAN+rVV10 single point with band energies, 2 runs (72 atoms, 16 k-points): 21 s (bands at 29 k-points) and 45 s (bands at 70 k-points) on 16 vCPUs (Intel Xeon).", "Together these used 85 vCPU-minutes."]}}